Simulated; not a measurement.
{"material": "amorphous B₅₂C₄₈ at 2.981 g/cm³", "family": "covalent amorphous films", "design": {"base": "B", "second": "C", "second_percent": 48, "third": null, "third_percent": 0, "fourth": null, "fourth_percent": 0, "packing": 103}, "nominal_atomic_percent": {"B": 52.0, "C": 48.0}, "method": "Learned potentials (NEPs) cooled 6 melts of about 100 atoms (starting temperature 3700 to 4400 K) at 8.1 to 150 K/ps, at the design's density. Of several coolings of each, the amorphous one of lowest energy was annealed by the learned potential PET-MAD. The amorphous ones were 6 from NEP89. r²SCAN+rVV10 then relaxed each glass's atoms at 0 K. Springs hindered gas molecules from forming while it was hot, and where there is Si they also hinder any O from bonding to C or H. The density is an input. So fast a quench leaves far more dangling bonds than a real film has, and the composition may really crystallise or unmix. VASP then calculated the cells in r²SCAN+rVV10 at one k-point, without spin. A cell counts as relaxed if no force is over 0.15 eV/Å. A learned potential proposes how the ions follow a strain or a field, and directions in which it slides are pinned. That can leave one cell's modulus a fifth too high. The moduli are Voigt's averages, an upper bound. Neighbours are counted within 0.4 Å of the sum of their covalent radii but not across four-membered rings, and their means are over the atoms other than hydrogen. The mean bond length averages each kind of bond's median, and leaves out bonds to hydrogen. The formation energy is from the elements' crystals and molecules, whose runs had their own cutoff and k-meshes, with no correction. The electrons' responses are plain r²SCAN's. The spectrum is of independent electrons on a finer mesh, with the empty bands raised by HSE06's shift. The index is at 633 nm, from ε∞ in a finite field, with that spectrum's dispersion. A defect's absorption can pull a cell's index below √ε∞.", "check_against_measurements": {"summary": "Against measurements on deposited films, at their measured densities, this method's mean error, and its root-mean-square error in a change, were: Young's modulus 15% high and 31% (9 cases, and 4 with no value); index 31% high and 76% (10 cases, and 7 with no value); dielectric constant κ 4% low and 23% (13 cases, and 1 with no value). Over amorphous materials of all sorts, they were 1% high and 2% for 50 bond lengths, and 1% high and 13% for 53 coordination numbers. The index did no better than predicting no change. No formation energy or thermal conductivity was compared.", "properties": {"Young's modulus": {"bar": "missed, with an error in a change of 31%, against a bar of 22% and 143% for predicting no change", "least_change_taken_as_resolved": "37%"}, "dielectric constant κ": {"bar": "missed, with an error in a change of 23%, against a bar of 15% and 40% for predicting no change", "least_change_taken_as_resolved": "27%"}, "mean bond length": {"bar": "missed, with an error in a change of 2.7% among films, against a bar of 2% and 22% for predicting no change", "least_change_taken_as_resolved": "4%"}, "mean coordination number": {"bar": "missed, with an error in a change of 13% (15% among films), against a bar of 10% and 69% for predicting no change", "least_change_taken_as_resolved": "17%"}}, "failed": {"refractive index": "an error in a change of 76%, against a bar of 3.5% and 18% for predicting no change"}}, "density_g_per_cm3": {"mean": 2.981, "standard_error": 0.0, "cells": 6}, "youngs_modulus_gpa": {"mean": 529.598, "standard_error": 12.261, "cells": 6}, "mean_coordination": {"mean": 4.65, "standard_error": 0.065, "cells": 6}, "mean_bond_length_angstrom": {"mean": 1.634, "standard_error": 0.006, "cells": 6}, "formation_energy_ev_per_atom": {"mean": 0.451, "standard_error": 0.011, "cells": 6}, "pressure_gpa": {"mean": 24.699, "standard_error": 1.079, "cells": 6}, "reuss_lower_bound_on_youngs_modulus_gpa": 502.875, "neighbours": {"B": {"B": {"number": 2.583, "median_distance_angstrom": 1.781}, "C": {"number": 2.446, "median_distance_angstrom": 1.592}}, "C": {"B": {"number": 2.649, "median_distance_angstrom": 1.592}, "C": {"number": 1.59, "median_distance_angstrom": 1.514}}}, "notes_on_the_results": {"remarks": ["Cell 1 gave no response to a field. Its ε∞ was very uneven or far too large, as a level in the gap can make it, and is left out.", "Cell 3 gave no response to a field. The electrons didn't reach self-consistency.", "Cell 4 gave no response to a field. Its ε∞ was very uneven or far too large, as a level in the gap can make it, and is left out.", "HSE06's highest filled and lowest empty levels at Γ, which may be a defect's, lie 0.51, 1.45, 0.62, 0.59 eV apart in the cells. It puts the six levels on each side of the gap 0.62 eV further apart, on average, than r²SCAN does."]}, "run_times": ["melt and quenches on learned NEPs in LAMMPS, and an anneal on PET-MAD-S 1.6, 6 runs (100 atoms): 4,508 to 6,473 s each on 4 vCPUs (AMD EPYC).", "r²SCAN+rVV10 relaxation in VASP, 6 runs (100 atoms): 276 to 836 s each on 16 vCPUs (AMD EPYC, Intel Xeon).", "r²SCAN response to a field in VASP, 3 runs (100 atoms): 490 to 884 s each on 16 vCPUs (AMD EPYC, Intel Xeon).", "r²SCAN+rVV10 force constants in VASP, 3 runs (100 atoms): 371 to 973 s each on 16 vCPUs (AMD EPYC, Intel Xeon).", "r²SCAN+rVV10 elastic constants in VASP, 6 runs (100 atoms): 525 to 1,221 s each on 16 vCPUs (AMD EPYC, Intel Xeon).", "HSE06 levels in VASP, 4 runs (100 atoms): 29 to 61 s each on 16 vCPUs (AMD EPYC, Intel Xeon).", "r²SCAN optical spectrum in VASP, 4 runs (100 atoms): 181 to 189 s each on 16 vCPUs (AMD EPYC).", "r²SCAN response to a field in VASP, with no result: 1,075 s on 16 vCPUs (Intel Xeon)."]}